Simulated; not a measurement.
{"formula": "C13H7Cl2F4Hg2NO2", "space_group": "P2_1", "property": "orbital make-up of the electronic states", "method": {"name": "r²SCAN+rVV10, with Löwdin's projections of the states", "program": "our DFT code", "known_error": "In our tests on 61 crystals, our DFT code and VASP agreed within 0.05 eV on a centre and 1 point on a share nine times in ten, but another choice of orbitals often changes a share by 10 to 60% of itself, and typically moves a centre by 0.1 eV, or by 0.3 for an early metal's d and 0.7 for a metal's p."}, "notes": ["Our DFT code projects the states on free atoms' orbitals, made orthogonal by Löwdin's method, and our own script averages over energy, so counts and shares are approximate.", "A shell's centre is the mean energy of the middle 80% of its filled states, over all its element's atoms, and its marks are the means around their 10% and 90% points. Its count includes its share of the bonds, so a formally empty shell has one too.", "What a shell has below the lowest energy that is counted, as in the 2s bands of N, O and F, is left out, so its count can be short.", "Energies are from the valence-band top, and states are counted down to −12 eV, or −17 for Hg 5d. A shell may have gaps between its marks, so its centre is a mean and needn't be a level. Weight in a distant band can pull a mark far out, and the centre too.", "The shares of the highest filled and the lowest empty state are means over any states that are degenerate with them. Those within 0.3 eV can differ, since a flatter band nearby can outweigh that state.", "The rest of the states lies in shells that aren't named, such as most elements' outer s, or in no orbital, as between the atoms. Most metals' empty p shells aren't projected on, so their neighbours' counts and shares take in part of that weight.", "These states are calculated without spin–orbit coupling, which would split Hg 5d.", "The remaining notes are on the crystal's structure and ground state.", "In a crystal of molecules, the gap in r²SCAN+rVV10 was typically 35 to 45% narrower than by G₀W₀ in our tests."], "structure": {"cell": {"a": 6.906, "b": 7.388, "c": 15.089, "beta": 101.69}, "sites": [["N", "2a", 0.1336, -0.0079, 0.2908], ["H", "2a", 0.0572, 0.8943, 0.1177], ["H", "2a", 0.1072, 0.0857, 0.988], ["H", "2a", 0.2229, 0.401, 0.0151], ["H", "2a", 0.1846, 0.6627, 0.1961], ["H", "2a", 0.2473, 0.3343, 0.2995], ["H", "2a", 0.3305, 0.648, 0.1119], ["H", "2a", 0.4323, 0.5994, 0.2267], ["Hg", "2a", 0.1643, 0.0917, 0.626], ["Hg", "2a", 0.3524, 0.6612, 0.5588], ["C", "2a", 0.1089, 0.0323, 0.1276], ["C", "2a", 0.1357, 0.1403, 0.056], ["C", "2a", 0.154, 0.1059, 0.2141], ["C", "2a", 0.2007, 0.318, 0.0715], ["C", "2a", 0.2177, 0.2828, 0.2309], ["C", "2a", 0.2472, 0.9071, 0.8066], ["C", "2a", 0.2395, 0.3927, 0.1583], ["C", "2a", 0.2485, 0.8819, 0.7159], ["C", "2a", 0.3023, 0.7705, 0.8698], ["C", "2a", 0.3007, 0.5862, 0.1733], ["C", "2a", 0.3105, 0.7148, 0.6877], ["C", "2a", 0.3559, 0.6029, 0.8413], ["C", "2a", 0.3606, 0.5782, 0.7508], ["O", "2a", 0.0279, 0.8567, 0.2746], ["O", "2a", 0.222, 0.0359, 0.3664], ["Cl", "2a", 0.0784, 0.3162, 0.5157], ["Cl", "2a", 0.4103, 0.5999, 0.4148], ["F", "2a", 0.1951, 0.0673, 0.8371], ["F", "2a", 0.3033, 0.798, 0.9573], ["F", "2a", 0.405, 0.4694, 0.9011], ["F", "2a", 0.4219, 0.4159, 0.7265]], "relaxed_in": "r²SCAN+rVV10", "starting_structure": "a measured one from the Crystallography Open Database"}, "values": {"filled_shells": {"N 2p": {"electrons_per_atom": 1.9, "centre_eV": -7.61, "lower_mark_eV": -8.4, "upper_mark_eV": -6.1}, "H 1s": {"electrons_per_atom": 0.7, "centre_eV": -5.12, "lower_mark_eV": -9.9, "upper_mark_eV": -2.7}, "Hg 5d": {"electrons_per_atom": 9.8, "centre_eV": -5.52, "lower_mark_eV": -6.8, "upper_mark_eV": -4.4}, "C 2p": {"electrons_per_atom": 2.7, "centre_eV": -4.57, "lower_mark_eV": -9.4, "upper_mark_eV": -0.5}, "O 2p": {"electrons_per_atom": 4.4, "centre_eV": -3.33, "lower_mark_eV": -8.1, "upper_mark_eV": -0.9}, "Cl 3p": {"electrons_per_atom": 5.6, "centre_eV": -1.76, "lower_mark_eV": -4.4, "upper_mark_eV": -0.8}, "F 2p": {"electrons_per_atom": 5.2, "centre_eV": -5.94, "lower_mark_eV": -9.1, "upper_mark_eV": -3.1}}, "shares_within_0.3_eV_of_the_valence_band_top_percent": {"C 2p": 77, "F 2p": 15, "Cl 3p": 2, "O 2p": 2, "Hg 5d": 1, "H 1s": 1, "the rest": 1}, "shares_within_0.3_eV_of_the_conduction_band_bottom_percent": {"O 2p": 42, "C 2p": 27, "N 2p": 27, "the rest": 3}, "shares_of_the_highest_filled_state_percent": {"C 2p": 79, "F 2p": 15, "H 1s": 2, "O 2p": 1, "Cl 3p": 1, "Hg 5d": 1, "the rest": 1}, "shares_of_the_lowest_empty_state_percent": {"O 2p": 41, "C 2p": 29, "N 2p": 26, "the rest": 4}}, "ground_state": {"method": "r²SCAN+rVV10", "program": "our DFT code", "energy_above_hull_meV_per_atom": 427, "magnetic_order": "none"}, "notes_on_the_results": {"notes": ["The remaining notes are on the crystal's structure and ground state.", "Its volume ends 6% smaller than in the measured structure from which it began. The calculation leaves out thermal and zero-point expansion."]}, "run_times": {"this_property": ["Our DFT code, r²SCAN+rVV10 single point with density of states (62 atoms, 48 k-points, 256-point k-mesh for the density of states): 8.9 min on 16 vCPUs (Intel Xeon)."]}}